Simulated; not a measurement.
{"formula": "Ba2AgAu4Ge3", "space_group": "P-4m2", "property": "Bader charges", "method": {"name": "r²SCAN, with Bader's analysis of the density", "program": "our DFT code", "known_error": "In our tests on over 100 crystals, our DFT code's and VASP's mean charges of an element differed by 0.01 e in the median, and by about 0.3 e at most, in perchlorates, where our DFT code's match a calculation with all the electrons."}, "notes": ["Sites are numbered by element in the order of the structure's list, and are given only where an element's atoms differ by 0.05 e or more.", "A Bader charge is not an oxidation state: in a salt it's usually smaller, and in an alloy it also counts how the atoms share the space.", "Our own script averages the atoms' charges, and gives any maximum of the density on a bond between two like atoms of a non-metal or metalloid to those atoms.", "Electrons between the atoms, as in an electride, count as an atom's unless the density has a maximum there.", "The values leave out spin–orbit coupling."], "values": {"mean_charges_e": {"Ba": 1.34, "Ag": -0.02, "Au": -0.73, "Ge": 0.09}, "charges_of_unlike_sites_e": {"Au1": -0.64, "Au2": -0.67, "Au3": -0.8, "Ge1": 0.0, "Ge2": 0.13}, "mean_basin_volumes_Å3": {"Ba": 25.3, "Ag": 20.0, "Au": 25.3, "Ge": 19.6}}, "structure": {"cell": {"a": 4.678, "c": 10.547}, "sites": [["Ba", "2g", 0, 0.5, 0.2498], ["Ag", "1a", 0, 0, 0], ["Au", "1c", 0.5, 0.5, 0.5], ["Au", "1d", 0, 0, 0.5], ["Au", "2g", 0, 0.5, 0.8682], ["Ge", "1b", 0.5, 0.5, 0], ["Ge", "2g", 0, 0.5, 0.6224]], "relaxed_in": "r²SCAN", "starting_structure": "a calculated one from the Alexandria database"}, "ground_state": {"method": "r²SCAN", "program": "our DFT code", "energy_above_hull_meV_per_atom": 23, "magnetic_order": "none"}, "run_times": {"this_property": ["Our DFT code, r²SCAN single point with Bader charges (10 atoms, 384 k-points): 55 s on 4 vCPUs (AMD EPYC)."]}}